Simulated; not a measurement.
{"formula": "Sn5AsP4", "space_group": "Immm", "property": "orbital make-up of the electronic states", "method": {"name": "r²SCAN, with Löwdin's projections of the states", "program": "our DFT code", "known_error": "In our tests on 61 crystals, our DFT code and VASP agreed within 0.05 eV on a centre and 1 point on a share nine times in ten, but another choice of orbitals often changes a share by 10 to 60% of itself, and typically moves a centre by 0.1 eV, or by 0.3 for an early metal's d and 0.7 for a metal's p."}, "notes": ["Our DFT code projects the states on free atoms' orbitals, made orthogonal by Löwdin's method, and our own script averages over energy, so counts and shares are approximate.", "A shell's centre is the mean energy of the middle 80% of its filled states, over all its element's atoms, and its marks are the means around their 10% and 90% points. Its count includes its share of the bonds, so a formally empty shell has one too.", "Energies are from the Fermi level, and states are counted down to −17 eV. A shell may have gaps between its marks, so its centre is a mean and needn't be a level. Weight in a distant band can pull a mark far out, and the centre too.", "Densities of states are of both spins, and are converged to about 5%, except beside narrow peaks and in dips. Those at the Fermi level are averaged over about 0.1 eV, so beside a steep edge they take in its tail.", "The rest of the states lies in shells that aren't named, such as most elements' outer s, or in no orbital, as between the atoms.", "These states are calculated without spin–orbit coupling, which would split Sn 5p."], "values": {"filled_shells": {"Sn 5s": {"electrons_per_atom": 1.5, "centre_eV": -6.96, "lower_mark_eV": -11.7, "upper_mark_eV": -1.6}, "Sn 5p": {"electrons_per_atom": 2.1, "centre_eV": null, "lower_mark_eV": null, "upper_mark_eV": -1.2}, "As 4s": {"electrons_per_atom": 1.7, "centre_eV": -10.98, "lower_mark_eV": -12.9, "upper_mark_eV": -5.0}, "As 4p": {"electrons_per_atom": 3.6, "centre_eV": -3.44, "lower_mark_eV": -7.6, "upper_mark_eV": -1.0}, "P 3p": {"electrons_per_atom": 3.7, "centre_eV": -3.51, "lower_mark_eV": -7.5, "upper_mark_eV": -1.1}}, "states_at_the_fermi_level_per_eV_per_atom": 0.3, "mean_states_per_eV_per_atom_in_ranges_from_the_fermi_level": {"−1.5 to 0 eV": 0.37, "−0.3 to 0 eV": 0.29, "0 to 0.3 eV": 0.36, "0 to 1.5 eV": 0.33}, "shares_at_the_fermi_level_percent": {"P 3p": 31, "Sn 5p": 31, "Sn 5s": 23, "As 4p": 8, "As 4s": 1, "the rest": 7}, "states_at_the_fermi_level_per_eV_per_atom_of_its_element": {"Sn 5s": 0.14, "Sn 5p": 0.19, "As 4s": 0.025, "As 4p": 0.24, "P 3p": 0.24}}, "structure": {"cell": {"a": 3.951, "b": 5.581, "c": 19.83}, "sites": [["Sn", "2a", 0, 0, 0], ["Sn", "4i", 0, 0, 0.1988], ["Sn", "4i", 0, 0, 0.3958], ["As", "2d", 0.5, 0, 0.5], ["P", "4j", 0.5, 0, 0.1006], ["P", "4j", 0.5, 0, 0.2987]], "relaxed_in": "r²SCAN", "starting_structure": "a calculated one from the Alexandria database"}, "ground_state": {"method": "r²SCAN", "program": "our DFT code", "energy_above_hull_meV_per_atom": 52, "magnetic_order": "none"}, "notes_on_the_results": {"notes": ["Part of Sn 5p lies far down, among the s bands, which pull its lower mark down to −11.7 eV, and can pull its centre too, which comes out at −4.82 eV, so neither is given as a value.", "Within 1.5 eV of the Fermi level the density of states, per eV and atom and averaged over about 0.1 eV, is highest (0.57) at the lower end of that range. Within 1.5 eV of the Fermi level it is lowest (0.20) at +1.45 eV."]}, "run_times": {"this_property": ["Our DFT code, r²SCAN single point with density of states (10 atoms, 9×9×9 k-mesh, 17×17×17 k-mesh for the density of states): 53 s on 16 vCPUs (AMD EPYC)."]}}